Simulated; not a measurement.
{"formula": "Y2Ni17", "space_group": "P6_3/mmc", "property": "relaxed structure and formation energy", "method": {"name": "r²SCAN", "program": "dft", "known_error": "On magnetic metals in our tests, it missed measured formation enthalpies by 0.08 eV per atom and volumes by 2% on average. Its competing phases and elements may have used any of our builds. Put on one zero, their energies agreed within 0.13 meV per atom in nine of ten, but about one magnetic run in fifty ended in another state."}, "notes": ["A learned potential took the relaxation's first steps, and DFT finished it. No distortion of lower symmetry was looked for, except any that an order of spins or orbitals brings, so the crystal may be unstable against one.", "The hull is built from a list of measured and predicted phases of these elements, in the same method. Most of those were relaxed by a learned potential and then loosely by DFT, which in a few left the potential's cell as it was.", "In our tests the cohesive energies of 22 transition metals missed by 0.4 eV per atom on average, and a compound carries its elements' errors in proportion.", "The states at the Fermi level are averaged over about 0.1 eV.", "A label such as Y1 counts that element's sites, in the structure's order.", "The formation energy is relative to hcp Y (ferromagnetic in r²SCAN, unlike the real metal; the moments lower that metal by about 40 meV per Y atom) and ferromagnetic fcc Ni.", "r²SCAN can give a metal moments that are too large, or that the real one lacks, and can choose the wrong order."], "caution": "Some of these results are doubtful; see the notes after them.", "structure": {"cell": {"a": 8.227, "c": 7.939}, "sites": [["Y", "2b", 0, 0, 0.25], ["Y", "2c", "1/3", "2/3", 0.25], ["Ni", "4f", "1/3", "2/3", 0.6032], ["Ni", "6g", 0.5, 0, 0], ["Ni", "12j", 0.3735, 0.0456, 0.25], ["Ni", "12k", 0.1659, 0.3318, 0.0204]], "relaxed_in": "r²SCAN", "before_relaxation": {"source": "a calculated one from the Materials Project", "space_group": "P6_3/mmc", "cell": {"a": 8.252, "c": 8.016}, "sites": [["Y", "2b", 0, 0, 0.25], ["Y", "2c", "1/3", "2/3", 0.25], ["Ni", "4f", "1/3", "2/3", 0.6028], ["Ni", "6g", 0.5, 0, 0], ["Ni", "12j", 0.3717, 0.044, 0.25], ["Ni", "12k", 0.1652, 0.3304, 0.0218]]}}, "values": {"formation_energy_eV_per_atom": -0.172, "energy_above_hull_meV_per_atom": 12, "cohesive_energy_eV_per_atom": 4.77, "band_gap_eV": 0.0, "states_at_fermi_level_per_eV_per_atom": 0.98, "unenhanced_sommerfeld_coefficient_mJ_per_K2_per_mol_of_atoms": 2.32, "density_g_per_cm3": 8.39, "volume_Å3_per_atom": 12.25, "magnetic_order": "ferromagnetic", "kind_of_order_is_decided_in_this_method": true, "net_moment_μB_per_formula_unit": 9.04, "dimensions_of_bonding": 3, "is_polar": false, "nearest_neighbours_Å": {"Ni–Ni": 2.32, "Y–Ni": 2.8}, "neighbours": {"Y1": "18 Ni (6 at 2.90, 6 at 2.99 and 6 at 3.19 Å)", "Y2": "20 Ni at 2.80 to 3.10 Å", "Ni1": "13 Ni at 2.33 to 2.66 Å and 1 Y at 2.80 Å", "Ni2": "10 Ni (4 at 2.36, 4 at 2.39 and 2 at 2.51 Å) and 2 Y at 3.10 Å [icosahedron]", "Ni3": "10 Ni at 2.32 to 2.66 Å and 2 Y at 2.90 and 2.97 Å [distorted icosahedron]", "Ni4": "9 Ni at 2.39 to 2.58 Å and 3 Y (1 at 2.99, 1 at 3.00 and 1 at 3.19 Å)"}, "shortest_distances_of_other_pairs_Å": {"Y–Y": 3.97}, "lowest_mixture_of_other_formulas": [{"formula": "YNi5", "space_group": "P6/mmm", "share_of_atoms": 0.632, "formation_energy_eV_per_atom": -0.292, "structure_is_from": "the Materials Project"}, {"formula": "Ni", "share_of_atoms": 0.368}], "energy_above_that_mixture_meV_per_atom": 12}, "measured": ["Measured: density 8.126 g/cm³ (from lattice constants).", "Measured: saturation moment per atom 0.26 μB.", "Measured: saturation moment per atom 0.242 μB (magnetic measurement).", "Measured: saturation moment per atom 0.259 μB."], "notes_on_the_results": {"notes": ["Another structure of this formula, one built by analogy with a form of Y₂Fe₁₇, in space group R-3m, lies 3 meV per atom above the crystal, which counts as a tie, and has nearly the same volume.", "The relaxed crystal is itself among the listed phases, one from the Materials Project, and the Materials Project or the COD lists a sample in its space group."]}, "run_times": {"relaxation_and_ground_state": ["The learned potential PET-OMat, first guess at the structure, which DFT may not use (38 atoms): 13 s on 4 vCPUs (AMD EPYC).", "r²SCAN single point (38 atoms, 3×3×3 k-mesh, spin-polarised): 54 s on 4 vCPUs (AMD EPYC).", "r²SCAN single point, 13 runs: from 12 s (38 atoms, 5×5×5 k-mesh, light settings) to 6.1 min (76 atoms, 126 k-points, spin-polarised) on 16 vCPUs (AMD EPYC), summing to 13 min.", "r²SCAN relaxation, 2 runs (spin-polarised, 4 steps): 58 s (38 atoms, 5×5×5 k-mesh) and 4.9 min (76 atoms, 48 k-points) on 16 vCPUs (AMD EPYC).", "r²SCAN single point, with its SCF unconverged, 3 runs (38 atoms, 5×5×5 k-mesh, spin-polarised, light settings): 12 to 27 min each on 16 vCPUs (AMD EPYC), summing to 65 min.", "r²SCAN single point, 4 runs (38 atoms, 5×5×5 k-mesh, spin-polarised, light settings): 6.2 to 33 min each on 32 vCPUs, summing to 70 min.", "r²SCAN single point (76 atoms, 90 k-points, spin-polarised, light settings): 37 min on 16 vCPUs (AMD EPYC).", "r²SCAN single point with band energies (38 atoms, 252 k-points, bands at 68 k-points, spin-polarised): 2.4 min on 16 vCPUs (AMD EPYC).", "Together these used 70 vCPU-hours."]}}